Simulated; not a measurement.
{"material": "amorphous Hf₀.₇Y₀.₃O₁.₈₅ on 4H-SiC", "family": "amorphous insulators on GaN and silicon carbide", "design": {"channel": "4H-SiC", "host": "Hf", "guest": "Y", "share": 0.3, "nitrogen": 0}, "what": "one cell of amorphous Hf₀.₇Y₀.₃O₁.₈₅", "formula": "Hf24Y10O63", "method": "Quenched from the melt with the learned potential PET-MAD, which also gave the vibrations, and relaxed with its cell in r²SCAN (our DFT code). The gap with vibrations is from one snapshot, so its difference from the gap at rest is noisy. A gap is at Γ. It passes over one filled level for every 20 anions, and up to as many empty ones that are spread over fewer than ten atoms. The optical permittivity is from r²SCAN in VASP.", "check_against_measurements": {"summary": "Barriers for holes were compared with 18 photoemission values from three groups, mostly of simple oxides on GaN. A change of insulator within one group's values was 0.63 eV off, against 1.03 eV for predicting no change, but among the metal oxides alone it was hardly better than predicting no change. Barriers for electrons failed the same check (1.6 eV off, no better than no change), and oxynitrides, the interface's own dipole and the other properties are unchecked.", "properties": {"barrier for holes": {"bar": "missed, with an error in a change of 0.63 eV, where 0.5 was allowed and predicting no change gives 1.03", "least_change_taken_as_resolved": "0.65 eV"}}, "failed": {"barrier for electrons": "an error in a change of 1.63 eV, against a bar of 0.50 and 1.60 for predicting no change"}}, "known_limit": "Against 12 measured cases on GaN and SiC, ten of this method's conduction edges were within about 0.8 eV, as often high as low. MgO's was about 3 eV too low, and that of an oxide of Al and Ti 1.5 eV too high. So a change in the barrier for electrons between insulators was no better than predicting none.", "caveats": ["By our own rule, a cell is partly crystallised if its cations' strongest Bragg peak is over half a perfect crystal's. Glassy ones have 0.15 to 0.4 of it, and some lie between.", "The hybrid's gaps of these glasses can miss those of real films by about 2 eV either way. Silica's is 9.9 eV against a measured 8.9 (Afanas'ev and Stesmans, 2000), and MgO's barriers on GaN are 2.3 eV for holes and 0.1 for electrons, against a measured 1.2 and 2.8 (Supardan and colleagues, 2019)."], "quench_ps": 13.8, "partly_crystallised": false, "density_g_cm3": 7.97, "optical_permittivity_zz": 4.028, "gap_ev": {"r2scan": 4.826, "hse06": 5.883, "dielectric_dependent_pbe0": 6.62, "dielectric_dependent_pbe0_with_vibrations": 6.297}, "cations": {"Hf": {"anions_around": 6.292, "median_bond_angstrom": 2.095}, "Y": {"anions_around": 7.3, "median_bond_angstrom": 2.346}}, "largest_force_left_ev_angstrom": 0.049, "structure_from_learned_potential": {"lattice_angstrom": [[10.907, 0.0, 0.0], [0.0, 10.907, 0.0], [0.0, 0.0, 10.907]], "sites_fractional": [["O", 0.5697, 0.4628, 0.9817], ["Hf", 0.6065, 0.2747, 0.9874], ["Hf", 0.7021, 0.1519, 0.2687], ["Hf", 0.173, 0.9546, 0.9445], ["O", 0.9104, 0.4868, 0.5957], ["O", 0.26, 0.8998, 0.2262], ["O", 0.8829, 0.243, 0.604], ["Hf", 0.0444, 0.3566, 0.6168], ["O", 0.1939, 0.2818, 0.2172], ["Y", 0.8263, 0.4755, 0.7978], ["O", 0.3566, 0.9816, 0.9928], ["O", 0.778, 0.7827, 0.0625], ["Hf", 0.4081, 0.8429, 0.5784], ["O", 0.78, 0.0266, 0.1465], ["O", 0.1321, 0.0983, 0.0609], ["O", 0.5665, 0.8055, 0.653], ["O", 0.0611, 0.2503, 0.405], ["Y", 0.7636, 0.3801, 0.4732], ["O", 0.9763, 0.1367, 0.8258], ["O", 0.5229, 0.9342, 0.4596], ["O", 0.525, 0.0966, 0.2558], ["Hf", 0.2434, 0.2934, 0.4205], ["O", 0.7174, 0.6683, 0.5225], ["Hf", 0.6535, 0.6334, 0.3472], ["O", 0.5072, 0.7483, 0.0707], ["Y", 0.8528, 0.4368, 0.1687], ["Hf", 0.9357, 0.8851, 0.7733], ["O", 0.5913, 0.0949, 0.9911], ["O", 0.1788, 0.4505, 0.5255], ["Y", 0.7077, 0.8787, 0.5235], ["O", 0.5997, 0.4607, 0.3936], ["O", 0.165, 0.2155, 0.6063], ["O", 0.8422, 0.5444, 0.3586], ["O", 0.7005, 0.8078, 0.314], ["Y", 0.344, 0.1107, 0.1554], ["Hf", 0.9176, 0.6585, 0.5089], ["O", 0.361, 0.5441, 0.0885], ["O", 0.637, 0.2132, 0.4374], ["O", 0.095, 0.6788, 0.4605], ["Hf", 0.4762, 0.1105, 0.4398], ["O", 0.3388, 0.8813, 0.7593], ["O", 0.8407, 0.5484, 0.9935], ["O", 0.3894, 0.651, 0.5732], ["Hf", 0.353, 0.7425, 0.1874], ["Hf", 0.2089, 0.4621, 0.1553], ["Hf", 0.8043, 0.1479, 0.7527], ["Hf", 0.6934, 0.9398, 0.9986], ["O", 0.9149, 0.7293, 0.6873], ["O", 0.2412, 0.7754, 0.0043], ["Hf", 0.1275, 0.8532, 0.359], ["O", 0.7945, 0.9841, 0.8608], ["O", 0.8519, 0.9938, 0.6389], ["O", 0.3112, 0.1306, 0.3599], ["O", 0.754, 0.2925, 0.8678], ["O", 0.6179, 0.1408, 0.7023], ["Y", 0.9838, 0.6948, 0.0542], ["Hf", 0.0315, 0.19, 0.2177], ["O", 0.11, 0.9262, 0.7589], ["O", 0.4692, 0.2651, 0.8495], ["O", 0.028, 0.3814, 0.7947], ["O", 0.2286, 0.1184, 0.8388], ["O", 0.4342, 0.6229, 0.8558], ["O", 0.4101, 0.2745, 0.523], ["Hf", 0.6612, 0.6357, 0.0031], ["Y", 0.4622, 0.0538, 0.8264], ["Hf", 0.0876, 0.2456, 0.9217], ["O", 0.6758, 0.3063, 0.1561], ["O", 0.0398, 0.5191, 0.1415], ["O", 0.6642, 0.4174, 0.6518], ["O", 0.4198, 0.4433, 0.7253], ["O", 0.5635, 0.882, 0.8841], ["O", 0.6948, 0.6226, 0.8234], ["O", 0.2903, 0.7989, 0.4349], ["O", 0.4668, 0.6564, 0.3098], ["O", 0.7826, 0.0261, 0.3854], ["O", 0.0004, 0.7889, 0.2219], ["Hf", 0.4041, 0.7879, 0.9117], ["Hf", 0.851, 0.8918, 0.2606], ["Hf", 0.3918, 0.4437, 0.9127], ["Y", 0.9538, 0.0817, 0.4808], ["O", 0.0043, 0.8605, 0.9481], ["O", 0.6755, 0.5603, 0.1755], ["O", 0.384, 0.0451, 0.6098], ["O", 0.3178, 0.4413, 0.3277], ["O", 0.1243, 0.9734, 0.5105], ["O", 0.9752, 0.2839, 0.066], ["Hf", 0.2695, 0.6033, 0.4407], ["Hf", 0.2086, 0.049, 0.6611], ["O", 0.0126, 0.0188, 0.2896], ["Hf", 0.5201, 0.3048, 0.6664], ["O", 0.9124, 0.8361, 0.4399], ["Y", 0.5573, 0.6036, 0.6771], ["Y", 0.5029, 0.4394, 0.2131], ["O", 0.4331, 0.2908, 0.0873], ["O", 0.2183, 0.3868, 0.9705], ["O", 0.2179, 0.6405, 0.2553], ["O", 0.8623, 0.2594, 0.2931]]}, "structure_after_r2scan": {"lattice_angstrom": [[10.865, -0.222, 0.172], [-0.222, 10.896, -0.258], [0.172, -0.258, 10.891]], "sites_fractional": [["O", 0.5738, 0.4645, 0.985], ["Hf", 0.6051, 0.2767, 0.9884], ["Hf", 0.7041, 0.1533, 0.2685], ["Hf", 0.162, 0.9563, 0.9317], ["O", 0.9166, 0.4871, 0.5952], ["O", 0.2663, 0.8895, 0.2241], ["O", 0.8797, 0.2396, 0.6048], ["Hf", 0.0407, 0.3554, 0.6231], ["O", 0.1924, 0.2812, 0.217], ["Y", 0.8232, 0.4825, 0.7948], ["O", 0.3428, 0.9801, 0.9894], ["O", 0.7661, 0.7984, 0.0682], ["Hf", 0.4059, 0.8408, 0.5796], ["O", 0.7792, 0.0318, 0.1429], ["O", 0.1242, 0.1014, 0.054], ["O", 0.564, 0.8122, 0.646], ["O", 0.0574, 0.244, 0.4033], ["Y", 0.773, 0.3754, 0.4725], ["O", 0.9743, 0.1345, 0.8207], ["O", 0.5202, 0.9338, 0.454], ["O", 0.5255, 0.093, 0.2527], ["Hf", 0.2414, 0.2893, 0.4206], ["O", 0.7229, 0.6741, 0.5312], ["Hf", 0.6719, 0.625, 0.3568], ["O", 0.5046, 0.7706, 0.0787], ["Y", 0.8598, 0.4407, 0.1634], ["Hf", 0.9226, 0.8888, 0.779], ["O", 0.5757, 0.0975, 0.9957], ["O", 0.1795, 0.4462, 0.5316], ["Y", 0.7057, 0.8864, 0.5145], ["O", 0.61, 0.4527, 0.3959], ["O", 0.1528, 0.2093, 0.6012], ["O", 0.8499, 0.5451, 0.3626], ["O", 0.7075, 0.8015, 0.3171], ["Y", 0.3448, 0.1106, 0.1515], ["Hf", 0.9202, 0.6646, 0.5162], ["O", 0.3712, 0.5494, 0.0984], ["O", 0.6341, 0.2088, 0.4439], ["O", 0.1004, 0.6785, 0.4675], ["Hf", 0.4706, 0.1062, 0.4358], ["O", 0.334, 0.8759, 0.7616], ["O", 0.8485, 0.5615, 0.9903], ["O", 0.3803, 0.651, 0.5838], ["Hf", 0.3768, 0.7407, 0.2226], ["Hf", 0.215, 0.4605, 0.1579], ["Hf", 0.7993, 0.1459, 0.7527], ["Hf", 0.6718, 0.9424, 0.0024], ["O", 0.9141, 0.726, 0.6962], ["O", 0.2071, 0.7737, 0.9751], ["Hf", 0.1302, 0.8374, 0.3518], ["O", 0.7789, 0.9889, 0.8642], ["O", 0.8498, 0.9891, 0.6379], ["O", 0.3084, 0.1291, 0.3549], ["O", 0.755, 0.296, 0.8686], ["O", 0.6166, 0.1393, 0.7017], ["Y", 0.0219, 0.6926, 0.0366], ["Hf", 0.0267, 0.1888, 0.2144], ["O", 0.0991, 0.9272, 0.7495], ["O", 0.4712, 0.2688, 0.849], ["O", 0.0259, 0.3838, 0.8011], ["O", 0.2284, 0.1208, 0.8336], ["O", 0.4314, 0.6265, 0.8641], ["O", 0.4049, 0.2705, 0.5259], ["Hf", 0.6725, 0.6402, 0.0124], ["Y", 0.4553, 0.0529, 0.8224], ["Hf", 0.0858, 0.2461, 0.9203], ["O", 0.6769, 0.3048, 0.1557], ["O", 0.05, 0.5192, 0.1342], ["O", 0.6675, 0.4215, 0.6532], ["O", 0.427, 0.4435, 0.7261], ["O", 0.5495, 0.8857, 0.8782], ["O", 0.6925, 0.6292, 0.8299], ["O", 0.3073, 0.7893, 0.4198], ["O", 0.4834, 0.6433, 0.3256], ["O", 0.7871, 0.0281, 0.3792], ["O", 0.0022, 0.7834, 0.2105], ["Hf", 0.3905, 0.7917, 0.922], ["Hf", 0.8526, 0.8907, 0.2437], ["Hf", 0.3987, 0.4478, 0.9143], ["Y", 0.9618, 0.0711, 0.4785], ["O", 0.9884, 0.8696, 0.9489], ["O", 0.6855, 0.56, 0.1771], ["O", 0.3805, 0.0422, 0.6101], ["O", 0.3198, 0.4398, 0.3326], ["O", 0.1339, 0.9653, 0.4987], ["O", 0.9731, 0.283, 0.0665], ["Hf", 0.2689, 0.5962, 0.4486], ["Hf", 0.2031, 0.0506, 0.6557], ["O", 0.0111, 0.0177, 0.2792], ["Hf", 0.5232, 0.3031, 0.6641], ["O", 0.9207, 0.8342, 0.433], ["Y", 0.5564, 0.611, 0.6823], ["Y", 0.5076, 0.4395, 0.22], ["O", 0.4308, 0.2923, 0.0937], ["O", 0.224, 0.3875, 0.9709], ["O", 0.2232, 0.637, 0.2621], ["O", 0.8601, 0.2706, 0.2927]]}, "run_times": ["r²SCAN and HSE06 on the channel's crystal in our DFT code (8 atoms): 8 s on 16 vCPUs (Intel Xeon).", "melt, quench and vibrations of the glass with PET-MAD, 6 runs (97 atoms): 1,533 to 2,542 s each on 4 vCPUs (AMD EPYC).", "r²SCAN relaxation of the glass in our DFT code, 6 runs (97 atoms): 140 to 791 s each on 16 vCPUs (AMD EPYC, Intel Xeon).", "levels of the glass in our DFT code, once with HSE06 and twice with dielectric-dependent PBE0, 6 runs (97 atoms): 467 to 721 s each on 16 vCPUs (AMD EPYC, Intel Xeon).", "melt and quench of the insulator on the channel with PET-MAD, 10 runs (274 atoms): 787 to 1,891 s each on 16 vCPUs (AMD EPYC, Intel Xeon).", "r²SCAN relaxation of the stack in our DFT code, 10 runs (370 atoms): 219 to 894 s each on 16 vCPUs (AMD EPYC, Intel Xeon)."]}